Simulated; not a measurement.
{"formula": "La3Ir2In3", "space_group": "P-62m", "property": "Bader charges", "method": {"name": "r²SCAN, with Bader's analysis of the density", "program": "our DFT code", "known_error": "In our tests on over 100 crystals, our DFT code's and VASP's mean charges of an element differed by 0.01 e in the median, and by about 0.3 e at most, in perchlorates, where our DFT code's match a calculation with all the electrons."}, "notes": ["A Bader charge is not an oxidation state: in a salt it's usually smaller, and in an alloy it also counts how the atoms share the space.", "Our own script averages the atoms' charges, and gives any maximum of the density on a bond between two like atoms of a non-metal or metalloid to those atoms.", "Electrons between the atoms, as in an electride, count as an atom's unless the density has a maximum there.", "The values leave out spin–orbit coupling."], "values": {"mean_charges_e": {"La": 1.4, "Ir": -1.59, "In": -0.34}, "mean_basin_volumes_Å3": {"La": 22.1, "Ir": 27.5, "In": 28.3}}, "structure": {"cell": {"a": 7.711, "c": 4}, "sites": [["La", "3f", 0.419, 0, 0], ["Ir", "2d", "1/3", "2/3", 0.5], ["In", "3g", 0.7644, 0, 0.5]], "relaxed_in": "r²SCAN", "starting_structure": "a calculated one from the Alexandria database"}, "ground_state": {"method": "r²SCAN", "program": "our DFT code", "energy_above_hull_meV_per_atom": 75, "magnetic_order": "none"}, "run_times": {"this_property": ["Our DFT code, r²SCAN single point with Bader charges (8 atoms, 588 k-points): 38 s on 4 vCPUs (AMD EPYC)."]}}